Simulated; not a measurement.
{"property": "binding of a point defect to a dislocation", "host": "GaN", "host_structure": "wurtzite", "dislocation": "threading edge (a-type) dislocation", "burgers_vector": "1/3⟨11-20⟩, 3.18 Å long", "line": "[0001]", "glide_plane": "{1-100}", "form": "5/7 ring (rings as seen along the line)", "defect": "Cu in place of Ga", "series": ["Substitutes for Ga, and its vacancy, at the threading edge (a-type) dislocation (5/7 ring) in GaN, by defect", "Cu in place of Ga at the dislocations of GaN, by dislocation"], "definition": "The defect's energy in the perfect crystal less that at its best place found at the core, each over the same cell without it, so that a positive value means attraction. The defect is defined by the atoms added and removed, and may take any shape. The main value has the Fermi level 51% of the way up each method's own gap, which is about as near to the middle as the clean cores stay neutral in HSE06, and on each side the charge that HSE06 makes stable there, among those found. The cores' own bands keep their filling.", "cell": "A periodic cell of 680 atoms, 10.4 Å long along the line, has two straight dislocations of opposite sign. Each lies 17 Å from the nearest other, and the cell was strained to cancel its mean stress, except along the line. One dislocation takes the defect.", "method": "Plane-wave PAW DFT in our DFT code, at 0 K, with no vibrations or spin–orbit coupling. Every run has a cutoff of 330 eV (the middle of its fade, and below the program's default for many elements) and Gaussian smearing of 0.01 eV. r²SCAN relaxed the structures, at its own lattice. The values in HSE06 and a dielectric-dependent r²SCAN hybrid (18.4% exact exchange, which is 1/ε∞ in r²SCAN) are single points on those. Each supercell's energy follows our DFT code's search for lower electronic states, magnetic ones included. The reference is a perfect supercell of 672 atoms with the same length along the line. Forces are under 0.02 eV/Å, at the k-point (¼, ¼, ¼). Charged cells have Kumagai and Oba's correction, with r²SCAN's static permittivity (a mean of 9.9), and the two cells are aligned by the potential at the atoms farthest from the cores. A charge counts only where our own test finds its carriers bound to the defect, and not spread through the cell or along a core. A carrier that only a hybrid's own relaxation would trap is missed.", "search": "At the core the learned potential PET-MAD made 62 relaxations, from unlike sites and from random leaps. At each charge of the main search another learned potential relaxed 41 starts. DFT relaxed 27 structures: the lowest of those and some sites picked for their strain or bonding, and at other charges its own lowest and some with a bond opened. The perfect crystal was searched likewise, with 7 in DFT.", "known_errors": "This kind of calculation missed its small check against measurements. In Si, r²SCAN binds neutral O 44% and neutral B 90% more strongly than measured, and neutral Au 53% more weakly, though measurements average over sites. A weaker check of sites, mostly against images of nitride alloys, passed with 9 of 10: in eight cases in GaN, AlN and diamond (four from one experiment) r²SCAN puts the solute on the observed side of the core, as its size alone would, and in GaN it picks the dislocation that gathers more Al, but not the one that gathers more Mg. Binding energies in other hosts, and the charge levels, are unchecked. In 15 repeats, a cell with 1.8 times the atoms changed r²SCAN's binding by 0.025 eV (3%) on average, and by up to 0.08 eV (20%) for a charged dopant in GaAs. In 5, a longer line changed it by 0.016 eV (1%) on average. In 29 random cases, two searches from different seeds, one twice as wide and neither with exchanges of atoms, gave main values within 0.05 eV in 25. For a vacancy and an interstitial in SiC they differed by 0.6 and 0.7 eV (19 and 66%). In 6 cases the energy at some charge differed by over 0.1 eV, so the other charges and the levels are less sure. On 67 bindings in 14 semiconductors, r²SCAN in VASP differed by 0.024 eV (2%) on average, and at most by 0.18 eV (43%), for Cu in InP. That leaves out five in which VASP ended in another spin state, and those in which it gave no value. In 58 tests of r²SCAN, PBEsol and RPBE on small cells, these settings gave forces within 0.5% of those at 600 eV with the default cores.", "charge": {"at_the_core": 0, "in_the_perfect_crystal": -1}, "binding_energy_eV": {"r²SCAN": 2.5, "HSE06": 2.55, "dielectric-dependent r²SCAN hybrid": 2.39}, "agreement": "All find attraction. They span 0.16 eV, or 6% of their mean size.", "by_charge": {"+2": {"r²SCAN at the core": "2 N at 1.78–1.80 Å, 0.0 μB, but not stable while the clean core is neutral, so the core itself may hold these carriers", "r²SCAN in the perfect crystal": "leaves holes in a band"}, "+1": {"r²SCAN at the core": "2 N at 1.79–1.81 Å, 1.0 μB, but not stable while the clean core is neutral, so the core itself may hold these carriers", "r²SCAN in the perfect crystal": "4 N at 1.95–1.96 Å, 3.0 μB"}, "0": {"r²SCAN at the core": "3 N + 1 Ga at 1.91–2.35 Å, 0.0 μB", "r²SCAN in the perfect crystal": "4 N at 1.96–1.99 Å, 2.0 μB", "binding_eV": {"r²SCAN": 2.79, "HSE06": 3.19}}, "−1": {"r²SCAN at the core": "3 N at 1.88–1.94 Å, 1.0 μB", "r²SCAN in the perfect crystal": "4 N at 1.96–2.04 Å, 1.0 μB", "binding_eV": {"r²SCAN": 1.5, "HSE06": 1.15}}, "−2": {"r²SCAN at the core": "3 N at 1.87–1.99 Å, 0.0 μB, but not stable while the clean core is neutral, so the core itself may hold these carriers", "r²SCAN in the perfect crystal": "4 N at 2.03–2.09 Å, 0.0 μB"}}, "charge_levels": {"about": "Transitions between the charges that count, in eV above the perfect crystal's valence edge, so with no shallow, hydrogen-like ones. HSE06 has only the charges that r²SCAN makes stable, or nearly so, in or near its gap, at the core or in the crystal. The core's are given only within the window in which the clean core stays neutral, as judged by the clean array's bands and by opening a bond to trap two carriers, with like trials of one.", "r²SCAN": {"crystal's_gap": 2.37, "in_the_perfect_crystal": {"+1/0": 0.19, "0/−1": 0.92, "−1/−2": 2.29}, "window": [1.14, 1.99], "at_the_core": "none found", "binding_eV_with_the_Fermi_level_at_the_window's_ends": [2.59, 1.72]}, "HSE06": {"crystal's_gap": 3.21, "in_the_perfect_crystal": {"+1/0": 0.3, "0/−1": 0.99, "−1/−2": 2.94}, "window": [1.6, 2.8], "at_the_core": "none found", "binding_eV_with_the_Fermi_level_at_the_window's_ends": [2.6, 1.38]}}, "by_place": {"about": "r²SCAN's binding at each unlike place that it relaxed, with the charge 0 there and in the perfect crystal. It leaves out 1 where the defect didn't hold that charge or the other dislocation changed, which may be lower.", "columns": ["x from the core's middle (Å)", "y", "the clean site's volume (% over the crystal's)", "nearest atoms", "binding (eV)"], "rows": [[1.4, -0.1, 13.2, "3 N + 1 Ga at 1.91–2.35 Å, with 0 μB, for 2 in the crystal", 2.79], [-1.2, -0.1, 12.8, "3 N + 1 Ga at 1.91–2.35 Å, with 0 μB, for 2 in the crystal", 2.78], [-1.4, -0.2, 12.8, "2 N at 1.80–1.81 Å, with 0 μB, for 2 in the crystal", 2.32], [0.1, 3.7, 14.3, "4 N at 2.07–2.14 Å", 1.04], [0.1, -4.8, -6.9, "4 N at 1.93–2.00 Å", 0.24]]}, "structures_in_r²SCAN": {"about": "Of the main states. Atoms are given in Å from the guest, with z along the line, and at the core y normal to {1-100}. The crystal's nearest neighbours are 1.95 Å apart. A Löwdin charge depends on its basis, and suits only a comparison of the two places.", "clean_core": {"period_ang": 5.18, "in_5.18_ang_of_line": {"rings_of_3_4_5_or_7_atoms": {"4": 1, "5": 2, "7": 2}, "atoms_without_their_four_usual_neighbours": {"Ga bonded to 1 Ga and 3 N": 2, "N bonded to 3 Ga and 1 N": 2}}, "shortest_and_longest_bonds_ang": {"Ga–N": [1.87, 2.1], "Ga–Ga": [2.23, 2.23], "N–N": [1.57, 1.57]}, "least_and_greatest_bond_angle_deg": [81, 135]}, "at_the_core": {"ang_from_the_core's_middle": 1.4, "side": "level with its middle", "clean_site's_Voronoi_volume_percent_over_the_crystal's": 13.2, "clean_site's_neighbours": {"Ga": 1, "N": 3}, "electron's_potential_energy_at_the_clean_site_over_the_far_atoms'_eV": 0.51, "nearest_atoms": "3 N + 1 Ga at 1.91–2.35 Å", "ang_off_its_site": 0.3, "host_atoms_that_moved_over_0.3_bonds": 0, "Lowdin_charge_e": 0.97, "moment_added_to_the_cell_muB": 0.0, "atoms": ["Cu 0.00 0.00 0.00", "N 1.05 1.39 -0.79", "N 0.08 -1.76 -0.82", "N -0.57 0.05 1.91", "Ga -2.35 -0.05 -0.05", "Ga 2.67 0.50 -0.12", "N -2.14 0.02 1.88", "Ga 0.84 1.31 2.48", "Ga 0.06 -1.72 2.48", "Ga 1.64 -2.53 -0.12", "Ga 0.84 1.29 -2.67", "Ga -1.29 -2.81 -0.11", "Ga 0.56 3.10 -0.09", "Ga 0.08 -1.73 -2.70", "N 2.57 0.48 1.85", "N -2.73 -1.74 -0.77", "N 3.00 -1.33 -0.76", "N -0.52 0.02 -3.35"]}, "in_the_perfect_crystal": {"nearest_atoms": "4 N at 1.96–2.04 Å", "ang_off_its_site": 0.01, "host_atoms_that_moved_over_0.3_bonds": 0, "Lowdin_charge_e": 1.23, "moment_added_to_the_cell_muB": 1.0, "guest's_Hirshfeld_moment_muB": 0.62, "charge_correction_eV": 0.06, "atoms": ["Cu 0.00 0.00 0.00", "N 0.00 0.00 1.96", "N -1.67 -0.96 -0.66", "N 1.67 -0.96 -0.66", "N 0.00 1.93 -0.66", "Ga -1.58 -0.92 2.56", "Ga 1.59 -0.92 2.56", "Ga 0.00 1.83 2.56", "Ga 0.00 1.84 -2.58", "Ga 1.59 -0.92 -2.58", "Ga -1.59 -0.92 -2.58", "Ga 3.17 -0.01 -0.02", "Ga -3.17 -0.01 -0.02", "Ga 1.58 2.75 -0.02", "Ga -1.59 -2.75 -0.02", "Ga 1.59 -2.75 -0.02", "Ga -1.58 2.75 -0.02", "N 0.00 0.00 -3.24"]}}, "run_times": ["r²SCAN relaxation of the host alone in the dipole's cell, with a search for lower electronic states, in our DFT code (680 atoms): 716 s on 32 vCPUs (AMD EPYC).", "a search of a defect's sites and shapes, with the learned potential PET-MAD, 2 runs (672 to 680 atoms): 268 to 299 s each on 16 vCPUs (AMD EPYC).", "r²SCAN relaxation of the defect in the dipole's cell, with a search for lower electronic states, in our DFT code, 27 runs (680 atoms): 60 to 501 s each on one H100.", "relaxations with a learned potential, and not DFT, 10 runs (672 to 680 atoms): 6 to 15 s each on one shared H100.", "r²SCAN relaxation of the host after the guest has left, in the dipole's cell, with a search for lower electronic states, in our DFT code, 3 runs (680 atoms): 42 to 73 s each on one H100.", "HSE06 single point of the defect in the dipole's cell, with a search for lower electronic states, in our DFT code, 5 runs (680 atoms): 107 to 116 s each on one H100.", "HSE06 single point of the host alone in the dipole's cell, with a search for lower electronic states, in our DFT code (680 atoms): 82 s on one H200.", "r²SCAN relaxation of carriers that the clean core traps, in the dipole's cell, with a search for lower electronic states, in our DFT code, 8 runs (680 atoms): 849 to 7,930 s each on 32 vCPUs (AMD EPYC, Intel Xeon).", "HSE06 single point of carriers that the clean core traps, in the dipole's cell, with a search for lower electronic states, in our DFT code (680 atoms): 81 s on one H200.", "HSE06 single point of carriers that the clean core traps, in the dipole's cell, with a search for lower electronic states, in our DFT code, which lacked memory, which ended unfinished, 2 runs: 1,115 to 1,373 s each on 60 vCPUs (Intel Xeon).", "HSE06 single point of carriers that the clean core traps, in the dipole's cell, with a search for lower electronic states, in our DFT code (680 atoms): 106 s on one H100.", "HSE06 single point of carriers that the clean core traps, in the dipole's cell, with a search for lower electronic states, in our DFT code (680 atoms): 3,462 s on 32 vCPUs (Intel Xeon).", "dielectric-dependent r²SCAN hybrid single point of the defect in the dipole's cell, with a search for lower electronic states, in our DFT code (680 atoms): 152 s on one H100.", "dielectric-dependent r²SCAN hybrid single point of the host alone in the dipole's cell, with a search for lower electronic states, in our DFT code (680 atoms): 101 s on one H200.", "r²SCAN relaxation of the host alone in the perfect supercell, with a search for lower electronic states, in our DFT code (672 atoms): 531 s on 32 vCPUs (AMD EPYC).", "r²SCAN relaxation of the defect in the perfect supercell, with a search for lower electronic states, in our DFT code, 7 runs (672 atoms): 63 to 240 s each on one H100.", "HSE06 single point of the defect in the perfect supercell, with a search for lower electronic states, in our DFT code, 4 runs (672 atoms): 101 to 306 s each on one H100.", "HSE06 single point of the host alone in the perfect supercell, with a search for lower electronic states, in our DFT code (672 atoms): 81 s on one H100.", "dielectric-dependent r²SCAN hybrid single point of the defect in the perfect supercell, with a search for lower electronic states, in our DFT code (672 atoms): 299 s on one H100.", "dielectric-dependent r²SCAN hybrid single point of the host alone in the perfect supercell, with a search for lower electronic states, in our DFT code (672 atoms): 99 s on one H200."]}